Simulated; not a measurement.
{"formula": "Zr2TeS3", "space_group": "C2/m", "property": "dielectric response", "method": {"name": "r²SCAN perturbation theory for the field, and r²SCAN+rVV10 finite displacements for the vibrations, at 0 K", "program": "dft", "known_error": "In our tests against measurements, in r²SCAN, electronic permittivities were typically 5% off (81 crystals)."}, "notes": ["The values leave out spin–orbit coupling."], "caution": "Some of these results are doubtful; see the notes after them.", "values": {"static_permittivity": null, "electronic_permittivity": null, "ionic_permittivity": null, "refractive_index": null, "principal_refractive_indices": null, "birefringence": null, "reflectance_below_the_gap": null, "electronic_polarisability_Å3_per_formula_unit": null, "static_permittivity_tensor": null, "electronic_permittivity_tensor": null, "born_charges_e": null, "infrared_active_frequencies_cm-1": null, "permittivity_that_each_adds": null, "other_optical_frequencies_cm-1": null, "highest_polar_longitudinal_frequency_cm-1": null}, "structure": {"cell": {"a": 14.169, "b": 3.753, "c": 12.967, "beta": 117.4}, "sites": [["Zr", "4i", 0.2526, 0, 0.1232], ["Zr", "4i", 0.2458, 0, 0.6203], ["Te", "4i", 0.1009, 0, 0.2159], ["S", "4i", 0.139, 0, 0.7347], ["S", "4i", 0.3622, 0, 0.5125], ["S", "4i", 0.3618, 0, 0.014]], "relaxed_in": "r²SCAN+rVV10", "starting_structure": "a calculated one from the Alexandria database"}, "ground_state": {"method": "r²SCAN+rVV10", "program": "dft", "energy_above_hull_meV_per_atom": 12, "magnetic_order": "none"}, "notes_on_the_results": {"notes": ["The numbers that follow are only as calculated, and are too unsure to count as results. In r²SCAN+rVV10 the least direct gap is only 0.27 eV, under our limit of 0.3 eV, below which the response to a field may not be converged.", "Electronic permittivity ε∞, with the ions held: 16.31 along b, and from 5.74 to 12.77 in the plane of a and c, with a mean of 11.61. Well below the gap and above the vibrations, the mean gives a refractive index of 3.407, and the birefringence is 1.644. Light that passes straight through the layers has indices of 3.574 and 4.039, which differ by 0.465. The least direct gap is only 0.27 eV in r²SCAN+rVV10, whose gaps are usually too narrow, so the electronic permittivity and the figures that grow with it may be too large. In our tests r²SCAN's ε∞ was 7% above measurement in GaAs, but 29% in Cu₂O, whose band edge has d states.", "Born charges in e, as means over directions: Zr1 +5.12 (principal values +1.80, +6.22 and +7.33), Zr2 +5.39 (principal values +1.37, +6.86 and +7.94), Te −2.23 (principal values −3.42, −2.95 and −0.33), S1 −2.63 (principal values −3.53, −3.27 and −1.08), S2 −2.89 (principal values −4.09, −3.82 and −0.77), S3 −2.75 (principal values −3.86, −3.37 and −1.01).", "Static permittivity, with the ions free and the cell held: 49.6 along b, and from 6.30 to 46.0 in the plane of a and c, with a mean of 34.0. For a field straight across the layers the static permittivity is 6.30. Of the 22.4 that the ions add to the mean permittivity, 5.28 comes from the vibration at 94 cm⁻¹ (kinetic energy 61% Te and 36% Zr), 4.39 from that at 173 cm⁻¹ (72% S and 27% Zr) and 3.75 from that at 117 cm⁻¹ (57% Zr, 22% Te and 21% S). The lowest vibration that adds 0.1 or more is at 53 cm⁻¹ (53% Zr, 26% S and 21% Te), and adds 0.11. The polar vibrations' mean frequency, weighted by what each adds and taken over inverse squares, is 126 cm⁻¹.", "Optical vibrations at Γ, without the longitudinal shift, run from 50 to 329 cm⁻¹, and number 33. The lowest optical vibration's kinetic energy is 46% Zr, 37% Te and 17% S, and the highest one's 70% S and 30% Zr. With the field that a long polar wave brings, the highest frequency in any direction is 332 cm⁻¹.", "The remaining notes are on the crystal's structure and ground state.", "In r²SCAN+rVV10, a gap as narrow as this crystal's is often half the real one, or less."]}, "run_times": {"this_property": ["r²SCAN+rVV10 finite-difference Γ-point phonons with their ground state (12 atoms, 144 k-points): 4.6 min on 16 vCPUs (Intel Xeon).", "r²SCAN DFPT permittivity and Born charges with their ground state (12 atoms, 144 k-points, 972-point k-mesh for the density and further k-points of its own for the field's response): 5.8 min on 16 vCPUs (AMD EPYC).", "Together these used 2.8 vCPU-hours."]}}